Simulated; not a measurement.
{"material": "amorphous SiO₂/largely crystalline HfO₂ with an oxide layer of 50% Cs and 50% Te", "family": "dipole layers between amorphous silica and largely crystalline hafnia", "design": {"dopant": "Te", "codopant": "Cs", "share": 50}, "added_cations_1e14_per_cm2": {"Cs": 3.63, "Te": 3.63}, "method": "Learned potentials made this structure. NEP89 quenched the two films, and PET-MAD relaxed them, and then, with every mass set to 25 u, melted the middle of the stack at 5000 K, held it at 3200 K for 4.5 ps, cooled it to 1400 K in 9 ps and then to 100 K, and relaxed it. r²SCAN at 500 eV (PAW, Γ point, dipole correction) then relaxed it for up to 12 steps, towards 0.12 eV/Å. Atoms tagged 0 stayed where the potentials put them, and those tagged 2 moved as one body. The undoped stacks' and crystalline oxides' values were calculated beforehand in the DFT code, with the same PAW files. A threshold shift is the vacuum step of a blank, which is the same stack with a layer of HfO₂, less this stack's.", "check_against_measurements": "This method missed its check: for six elements, differences between mean shifts were 0.32 V off, where 0.25 was allowed and predicting no change gives 0.44. That supports a large change's direction, and not its size. The other quantities are unchecked. No measured shift was compared for Cs. No measured shift was compared for Te.", "limits": "There is no silicon channel, gate metal or fixed charge, and the layer was put at the interface by hand. The potentials have no explicit long-range electrostatics. PET-MAD's energies favour large dipoles more than r²SCAN's do, so it probably exaggerates differences between layers. The slab's free faces can set its gap. The melt's height is fixed by an assumed volume for each oxide, which the added thickness mostly repeats.", "note": "This is one small glass. Its step scatters from glass to glass by 0.6 to 1.2 V, depending on the layer, so only the mean of many is a prediction. A state's shares are as the DFT code divides it among the atoms, and another division would give other shares.", "zero_of_the_shifts": "The blank only adds HfO₂ to HfO₂, which should shift nothing, yet its vacuum step lies 0.26 ± 0.05 V from that of the stack with no layer, for an unknown cause. So the zero of these shifts is unsure by about that much, and those from the blank were mostly more negative than the measured ones.", "threshold_shift_of_all_cells_V": {"mean": -1.445, "standard_error": 0.093, "cells": 127, "mean_from_the_stack_with_no_layer": -1.183}, "r2SCAN": {"vacuum_step_hafnia_less_silica_eV": -1.081, "slab_gap_eV": 3.434, "highest_filled_state_shares": {"O": 0.89, "Si": 0.0, "Hf": 0.04, "Cs": 0.01, "Te": 0.07}, "lowest_empty_state_shares": {"O": 0.44, "Si": 0.0, "Hf": 0.05, "Cs": 0.03, "Te": 0.46}, "threshold_shift_V": -0.285, "largest_force_left_eV_per_angstrom": 0.034, "dopants": {"Cs": {"effective_coordination_number": 7.25, "oxygen_bond_angstrom": 3.158, "share_of_its_oxygens_on_Si": 0.54, "share_of_its_oxygens_on_Hf": 0.39}, "Te": {"effective_coordination_number": 3.27, "oxygen_bond_angstrom": 1.924, "share_of_its_oxygens_on_Si": 0.17, "share_of_its_oxygens_on_Hf": 0.58}}, "Si_O_Si_bridges": 47, "oxygens_on_one_Si": 3, "O_O_bonds": 0}, "structure_from_the_learned_potentials": {"cell_angstrom": [10.5, 10.5, 30.0], "elements": "O O O O O Si Si O Si Si Si Si O O O O O O Si O O O Si O Si Si O Si Si O O O O O O Si O O O O Si O O O O Si Si Si O O O Si Si Si O O O O O O O Si O O O Si O O Si Si O O Hf O O O Hf Hf O O O O Hf O O Hf O O Hf O Hf O O O Hf O O O O O Hf Hf O O O O O O O Hf O O O O O O O Hf Hf Hf Hf O O O O O Hf O O Hf Hf O O Hf Hf O O Hf Hf O Hf Hf O O O Cs O O Te O Te Te O Cs Te O Cs O O Cs O O", "tags": "000111011101001011000011101100111010001100010100101011000010011110001111122112112121112111222211122221122222211211121122211122222212112112111221111111111111111111", "positions_angstrom": [[0.65, 7.372, 8.522], [7.923, 1.244, 8.751], [8.606, 9.774, 5.738], [1.28, 3.152, 12.993], [3.18, 10.13, 10.564], [7.882, 6.728, 9.873], [7.054, 9.508, 6.181], [6.654, 6.609, 10.935], [8.062, 2.85, 9.153], [5.177, 7.204, 11.311], [3.577, 5.791, 7.113], [4.759, 10.139, 10.912], [9.646, 9.429, 8.046], [1.666, 3.479, 5.186], [8.848, 8.042, 10.043], [0.365, 2.667, 7.284], [10.325, 4.9, 12.154], [2.033, 4.573, 10.758], [6.63, 6.561, 6.916], [2.725, 1.775, 6.808], [2.504, 6.864, 6.514], [7.392, 6.573, 8.361], [1.742, 1.629, 12.806], [1.213, 1.076, 11.379], [5.989, 3.737, 11.444], [6.426, 0.661, 8.488], [5.575, 0.547, 9.856], [9.039, 4.375, 11.244], [10.016, 9.482, 6.478], [9.395, 3.806, 5.413], [9.289, 3.051, 10.262], [8.886, 5.524, 10.132], [5.355, 8.676, 10.717], [0.58, 0.2, 6.294], [5.854, 2.323, 12.327], [1.262, 1.297, 7.297], [8.175, 3.65, 7.726], [7.003, 2.709, 5.487], [6.75, 3.275, 9.98], [5.223, 4.679, 12.706], [0.353, 3.848, 6.137], [1.536, 0.612, 8.726], [5.041, 6.431, 7.205], [3.324, 1.689, 12.958], [3.737, 4.37, 6.367], [4.206, 5.686, 13.458], [5.783, 1.675, 5.796], [3.136, 2.977, 5.802], [7.654, 4.193, 12.084], [4.432, 2.27, 5.069], [0.992, 0.836, 14.011], [7.929, 3.869, 6.14], [3.422, 5.07, 10.048], [1.661, 0.034, 10.217], [6.676, 9.743, 7.754], [6.801, 7.912, 6.011], [5.627, 1.62, 7.431], [6.175, 0.134, 5.354], [3.94, 6.519, 10.557], [0.434, 5.36, 6.754], [0.163, 8.031, 6.061], [10.198, 8.487, 9.233], [0.603, 9.302, 10.311], [4.729, 7.157, 12.886], [10.316, 8.69, 14.032], [0.928, 6.899, 6.967], [2.892, 5.455, 8.544], [7.207, 5.324, 6.029], [4.894, 1.396, 13.254], [1.444, 4.588, 12.25], [4.583, 4.023, 10.426], [2.557, 5.425, 13.153], [10.312, 3.025, 19.121], [1.499, 0.096, 22.918], [10.243, 8.201, 24.928], [6.944, 9.151, 20.606], [6.683, 7.558, 19.297], [3.246, 1.513, 23.402], [5.438, 9.49, 16.232], [8.913, 1.445, 19.84], [6.748, 0.143, 24.873], [5.026, 8.844, 19.135], [10.244, 6.761, 23.405], [5.151, 1.444, 14.84], [6.281, 6.799, 17.001], [8.506, 5.192, 20.743], [4.995, 7.876, 23.114], [0.213, 10.078, 16.501], [1.398, 8.449, 20.926], [5.246, 3.552, 19.356], [4.996, 9.349, 24.503], [8.507, 5.347, 22.919], [3.246, 0.143, 24.874], [8.492, 7.873, 23.117], [3.429, 2.41, 19.488], [6.709, 1.176, 21.244], [3.179, 4.14, 20.667], [6.742, 8.202, 24.931], [4.995, 2.627, 23.111], [6.747, 5.392, 24.874], [4.996, 4.098, 24.502], [1.435, 5.236, 20.736], [6.645, 6.504, 21.232], [10.248, 5.392, 24.878], [3.246, 5.394, 24.876], [3.246, 8.203, 24.929], [8.507, 0.096, 22.919], [1.498, 5.346, 22.919], [10.248, 0.141, 24.876], [3.2, 8.79, 18.391], [10.485, 6.676, 21.284], [8.496, 2.624, 23.116], [3.242, 10.357, 17.249], [1.496, 2.027, 19.244], [3.827, 2.519, 17.404], [1.495, 7.874, 23.118], [10.23, 9.517, 20.903], [4.895, 0.966, 16.919], [3.244, 6.764, 23.403], [6.743, 6.763, 23.405], [1.496, 9.348, 24.504], [0.903, 4.725, 18.839], [5.07, 1.006, 19.121], [7.706, 8.754, 17.77], [5.0, 0.1, 22.918], [10.248, 2.952, 24.926], [8.496, 9.347, 24.504], [6.744, 2.953, 24.927], [1.498, 2.624, 23.114], [1.498, 4.098, 24.503], [8.481, 10.315, 20.908], [3.248, 2.952, 24.928], [3.653, 1.4, 21.239], [5.13, 4.985, 20.797], [6.745, 1.514, 23.403], [3.029, 9.511, 20.438], [9.713, 2.296, 17.125], [8.499, 4.098, 24.503], [4.95, 10.306, 20.721], [3.406, 7.182, 17.131], [6.928, 2.481, 19.615], [10.247, 1.511, 23.402], [4.997, 5.349, 22.917], [2.838, 6.752, 21.277], [7.045, 1.555, 17.61], [8.562, 10.476, 12.176], [8.396, 6.568, 19.341], [10.246, 3.97, 21.002], [7.065, 8.695, 15.984], [6.884, 3.955, 21.16], [1.118, 9.579, 14.943], [8.844, 0.606, 17.321], [5.095, 6.186, 19.164], [1.711, 3.445, 15.937], [4.659, 5.798, 17.125], [8.352, 3.882, 19.104], [7.28, 3.742, 15.035], [1.463, 7.971, 19.042], [5.09, 10.454, 12.476], [10.195, 6.844, 17.183], [8.034, 10.499, 15.64], [4.418, 5.6, 15.054]]}, "structure_after_r2SCAN": {"cell_angstrom": [10.5, 10.5, 30.0], "elements": "O O O O O Si Si O Si Si Si Si O O O O O O Si O O O Si O Si Si O Si Si O O O O O O Si O O O O Si O O O O Si Si Si O O O Si Si Si O O O O O O O Si O O O Si O O Si Si O O Hf O O O Hf Hf O O O O Hf O O Hf O O Hf O Hf O O O Hf O O O O O Hf Hf O O O O O O O Hf O O O O O O O Hf Hf Hf Hf O O O O O Hf O O Hf Hf O O Hf Hf O O Hf Hf O Hf Hf O O O Cs O O Te O Te Te O Cs Te O Cs O O Cs O O", "tags": "000111011101001011000011101100111010001100010100101011000010011110001111122112112121112111222211122221122222211211121122211122222212112112111221111111111111111111", "positions_angstrom": [[0.65, 7.372, 8.522], [7.923, 1.244, 8.751], [8.606, 9.774, 5.738], [1.292, 3.155, 12.916], [3.165, 10.1, 10.543], [7.897, 6.724, 9.865], [7.054, 9.508, 6.181], [6.684, 6.61, 10.935], [8.073, 2.847, 9.136], [5.188, 7.174, 11.266], [3.577, 5.791, 7.113], [4.748, 10.092, 10.858], [9.646, 9.429, 8.046], [1.666, 3.479, 5.186], [8.853, 8.038, 10.04], [0.365, 2.667, 7.284], [10.306, 4.9, 12.126], [1.998, 4.532, 10.684], [6.63, 6.561, 6.916], [2.725, 1.775, 6.808], [2.504, 6.864, 6.514], [7.392, 6.573, 8.361], [1.747, 1.633, 12.745], [1.184, 1.072, 11.338], [5.974, 3.711, 11.361], [6.426, 0.661, 8.488], [5.562, 0.534, 9.835], [9.027, 4.37, 11.217], [10.016, 9.482, 6.478], [9.395, 3.806, 5.413], [9.291, 3.044, 10.243], [8.901, 5.517, 10.098], [5.311, 8.626, 10.611], [0.58, 0.2, 6.294], [5.858, 2.297, 12.217], [1.262, 1.297, 7.297], [8.175, 3.65, 7.726], [7.003, 2.709, 5.487], [6.749, 3.313, 9.908], [5.207, 4.687, 12.552], [0.353, 3.848, 6.137], [1.536, 0.612, 8.726], [5.041, 6.431, 7.205], [3.333, 1.668, 12.817], [3.737, 4.37, 6.367], [4.184, 5.668, 13.32], [5.783, 1.675, 5.796], [3.136, 2.977, 5.802], [7.639, 4.176, 12.036], [4.432, 2.27, 5.069], [1.024, 0.858, 13.973], [7.929, 3.869, 6.14], [3.414, 5.0, 10.016], [1.653, 0.021, 10.206], [6.676, 9.743, 7.754], [6.801, 7.912, 6.011], [5.627, 1.62, 7.431], [6.175, 0.134, 5.354], [3.969, 6.426, 10.551], [0.434, 5.36, 6.754], [0.163, 8.031, 6.061], [10.198, 8.482, 9.231], [0.61, 9.283, 10.304], [4.742, 7.157, 12.839], [10.308, 8.743, 13.778], [0.928, 6.899, 6.967], [2.892, 5.455, 8.544], [7.207, 5.324, 6.029], [4.896, 1.373, 13.13], [1.42, 4.587, 12.173], [4.541, 3.913, 10.344], [2.533, 5.456, 13.034], [10.227, 2.948, 18.79], [1.421, -0.017, 22.562], [10.166, 8.088, 24.572], [6.873, 9.07, 20.262], [6.612, 7.492, 18.96], [3.169, 1.4, 23.046], [5.398, 9.431, 15.813], [8.849, 1.412, 19.55], [6.67, 0.03, 24.517], [4.968, 8.785, 18.759], [10.167, 6.648, 23.049], [5.167, 1.465, 14.696], [6.198, 6.709, 16.699], [8.427, 5.122, 20.384], [4.917, 7.763, 22.758], [0.138, 9.978, 16.303], [1.299, 8.374, 20.602], [5.159, 3.481, 19.016], [4.918, 9.236, 24.147], [8.429, 5.234, 22.563], [3.168, 0.03, 24.518], [8.415, 7.76, 22.761], [3.326, 2.32, 19.178], [6.627, 1.083, 20.903], [3.088, 4.049, 20.323], [6.664, 8.089, 24.575], [4.918, 2.514, 22.755], [6.669, 5.279, 24.518], [4.918, 3.986, 24.146], [1.358, 5.164, 20.372], [6.578, 6.412, 20.884], [10.171, 5.279, 24.522], [3.168, 5.281, 24.52], [3.169, 8.09, 24.573], [8.429, -0.017, 22.563], [1.42, 5.233, 22.563], [10.17, 0.028, 24.52], [3.115, 8.648, 18.091], [10.401, 6.591, 20.937], [8.418, 2.511, 22.76], [3.164, 10.203, 16.943], [1.396, 1.932, 18.936], [3.714, 2.375, 17.109], [1.417, 7.761, 22.762], [10.14, 9.449, 20.559], [4.826, 0.839, 16.681], [3.166, 6.65, 23.048], [6.666, 6.65, 23.049], [1.418, 9.236, 24.148], [0.815, 4.65, 18.479], [5.005, 0.935, 18.819], [7.607, 8.687, 17.417], [4.923, -0.013, 22.562], [10.17, 2.839, 24.57], [8.418, 9.234, 24.148], [6.666, 2.84, 24.571], [1.421, 2.511, 22.758], [1.42, 3.985, 24.147], [8.4, 10.249, 20.553], [3.17, 2.839, 24.572], [3.556, 1.282, 20.901], [5.046, 4.893, 20.466], [6.667, 1.401, 23.047], [2.971, 9.38, 20.117], [9.633, 2.186, 16.8], [8.422, 3.985, 24.147], [4.873, 10.206, 20.387], [3.329, 7.032, 16.846], [6.846, 2.413, 19.294], [10.17, 1.398, 23.046], [4.919, 5.236, 22.561], [2.765, 6.654, 20.929], [6.982, 1.438, 17.31], [8.58, 10.557, 12.116], [8.324, 6.502, 18.983], [10.169, 3.898, 20.646], [7.012, 8.624, 15.635], [6.81, 3.87, 20.818], [1.096, 9.548, 14.766], [8.788, 0.502, 17.022], [5.004, 6.141, 18.876], [1.675, 3.545, 15.765], [4.609, 5.68, 16.887], [8.265, 3.818, 18.745], [7.285, 3.683, 14.994], [1.36, 7.851, 18.734], [5.105, 10.407, 12.41], [10.09, 6.75, 16.824], [8.017, 10.396, 15.332], [4.386, 5.451, 14.889]]}, "run_times": ["melt and quench of 2 cells with the learned potential PET-MAD, 64 runs (162 atoms): 2,031 to 5,428 s each on 4 vCPUs (AMD EPYC, Intel Xeon).", "r²SCAN relaxation, 127 runs (162 atoms): 138 to 1,164 s each on 16 vCPUs (AMD EPYC, Intel Xeon).", "HSE06 single point, 4 runs (162 atoms): 661 to 1,314 s each on 16 vCPUs (AMD EPYC, Intel Xeon)."]}